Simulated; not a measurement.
{"formula": "Sr4Pd3Bi8", "space_group": "P-4m2", "property": "optical response and colour of a metal", "method": {"name": "r²SCAN+rVV10", "program": "dft", "known_error": "In our tests on 21 metals, its reflectance near 633 nm missed the measured one by 4 percentage points in the median, but by 19 to 28 in copper, TiN and AuAl₂, and in an earlier test by 38 in VN."}, "notes": ["The spectrum is that of independent particles, without local fields or spin–orbit coupling. The free electrons' damping isn't calculated, but taken as 0.1 eV. The transitions between bands are smeared by 0.1 eV, and their lifetimes, which would smooth peaks and dips, are left out.", "A reflectance is a flat surface's at normal incidence, and the colour is that of its mirror reflection in daylight. They and ε are means over polarisations. The film is free-standing and has that mean ε, and the sunlight is AM1.5G. The sphere is far smaller than the wavelength, and a value for a range is a mean over photon energy. The dip is the lowest clear local minimum from 390 to 750 nm, and its place is only rough.", "The lowest plasmon is taken as the first energy at which ε₁ rises through zero with an ε₂ under 2, or under 5 if that zero is sharp. The strongest peak of energy loss can lie far higher. Over 8 eV ε₁ often grazes zero, so the plasmon can be many eV wide, and another zero could have counted. Its energy hasn't been tested against measurement."], "structure": {"cell": {"a": 4.672, "c": 20.531}, "sites": [["Sr", "2g", 0, 0.5, 0.1216], ["Sr", "2g", 0, 0.5, 0.6179], ["Pd", "1a", 0, 0, 0], ["Pd", "1b", 0.5, 0.5, 0], ["Pd", "1c", 0.5, 0.5, 0.5], ["Bi", "2e", 0, 0, 0.2503], ["Bi", "2f", 0.5, 0.5, 0.2512], ["Bi", "2g", 0, 0.5, 0.4368], ["Bi", "2g", 0, 0.5, 0.9284]], "relaxed_in": "r²SCAN+rVV10", "starting_structure": "a calculated one from the Alexandria database"}, "values": {"unscreened_plasma_energy_of_free_electrons_eV": 4.6, "least_unscreened_plasma_energy_over_polarisations_eV": 1.3, "polarisation_of_plasmon_and_onset": "across c", "lowest_plasmon_eV": 12.64, "interband_onset_eV": null, "reflectance_percent": {"450 nm": 36, "550 nm": 59, "633 nm": 66, "650 nm": 68}, "permittivity_at_633_nm": {"ε1": -7.1, "ε2": 6.4}, "dip_in_reflectance": {"wavelength_nm": 420, "reflectance_percent": 27}, "interband_ε2": {"0.5 eV": 78, "0.75 eV": 40, "1 eV": 20, "1.25 eV": 14, "1.5 eV": 10, "2 eV": 6.3, "3 eV": 4.8, "5 eV": 6.7}, "plasmonic_quality_−ε1/ε2_at_633_nm": 1.1, "colour_CIELAB": {"L*": 81, "a*": -3, "b*": 23, "C*": 23}, "sunlight_absorbed_by_an_opaque_piece_percent": 34, "daylight_through_a_10_nm_film_percent": 53, "width_of_hyperbolic_range_eV": 0.0, "absorption_of_a_small_sphere_in_water_um2_per_um3": {"400 to 700 nm": 36, "700 to 1350 nm": 5.2}, "mean_interband_ε2_from_800_to_2500_nm": 28}, "ground_state": {"method": "r²SCAN+rVV10", "program": "dft", "energy_above_hull_meV_per_atom": 72, "magnetic_order": "none"}, "notes_on_the_results": {"notes": ["The free electrons' plasma energy is 4.60 eV (5.6 across c and 1.3 along c). The plasmon is given for light polarised across c, where the crystal conducts best. That polarisation's ε₁ first rises through zero at 2.91 eV, but with an ε₂ of 4.7 that is too damped to count as a plasmon. With such a loss a zero counts only if its width is under a fifth of its energy, and this one's width is 1.53 eV. The lowest zero that is sharp, or has little loss, is the plasmon at 12.64 eV.", "Up to 8 eV, the mean ε₂ of the transitions between bands has a local peak of 7.6 at 4.3 eV. For light polarised across c, the ε₂ of the transitions between bands is already over 1 at 0.3 eV, the lowest energy that is looked at, so no onset is given. A clear window, in which it stays under 1 just above the plasmon, is looked for only where the plasmon lies under 5 eV.", "At 633 nm, by axis, ε is −11 + 5.2i across c and 0.07 + 8.9i along c. Depending on the polarisation, it reflects 79% across c and 40% along c, a contrast of 38 points by the unrounded values.", "Between 0.5 and 5 eV, a small sphere of it in water absorbs with its most prominent peak at 2.60 eV, where its cross-section for each volume is 60 μm² per μm³ and ε is −3.3 + 3.8i for the polarisation that absorbs most. The sphere's plasmon needs ε₁ near −3.5 and a small ε₂.", "From 3.62 eV to 4.59 eV, ε₁ is negative for one polarisation and positive for another, and that is the widest of several such stretches. But to count as hyperbolic it has to be larger in size than ε₂ in both, and no such range is 0.05 eV wide. Within that stretch it comes nearest at 4.44 eV, where ε is −0.35 + 5.9i across c and 2.4 + 10i along c."]}, "run_times": {"this_property": ["r²SCAN+rVV10 single point with independent-particle optics (15 atoms, 243 k-points, 267 bands, k·p interpolation between the k-points): 4.5 min on 16 vCPUs (Intel Xeon)."]}}